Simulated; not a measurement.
{"formula": "CoIn3", "space_group": "P4_2/mnm", "property": "orbital make-up of the electronic states", "method": {"name": "r²SCAN, with Löwdin's projections of the states", "program": "our DFT code", "known_error": "In our tests on 61 crystals, our DFT code and VASP agreed within 0.05 eV on a centre and 1 point on a share nine times in ten, but another choice of orbitals often changes a share by 10 to 60% of itself, and typically moves a centre by 0.1 eV, or by 0.3 for an early metal's d and 0.7 for a metal's p."}, "notes": ["Our DFT code projects the states on free atoms' orbitals, made orthogonal by Löwdin's method, and our own script averages over energy, so counts and shares are approximate.", "A shell's centre is the mean energy of the middle 80% of its filled states, over all its element's atoms, and its marks are the means around their 10% and 90% points. Its count includes its share of the bonds, so a formally empty shell has one too.", "Energies are from the Fermi level, and states are counted down to −12 eV, or −17 for In 5s and In 5p. A shell may have gaps between its marks, so its centre is a mean and needn't be a level. Weight in a distant band can pull a mark far out, and the centre too.", "Densities of states are of both spins, and are converged to about 5%, except beside narrow peaks and in dips. Those at the Fermi level are averaged over about 0.1 eV, so beside a steep edge they take in its tail.", "The rest of the states lies in shells that aren't named, such as most elements' outer s, or in no orbital, as between the atoms. Most metals' empty p shells aren't projected on, so their neighbours' counts and shares take in part of that weight.", "These states are calculated without spin–orbit coupling, which would split In 5p."], "caution": "The crystal's structure or ground state is in some doubt; see the notes after the results.", "structure": {"cell": {"a": 6.809, "c": 7.073}, "sites": [["Co", "4f", 0.1528, 0.1528, 0], ["In", "4c", 0, 0.5, 0], ["In", "8j", 0.3459, 0.3459, 0.258]], "relaxed_in": "r²SCAN", "starting_structure": "a measured one from the Crystallography Open Database"}, "values": {"filled_shells": {"Co 3d": {"electrons_per_atom": 8.1, "centre_eV": -1.65, "lower_mark_eV": -2.9, "upper_mark_eV": -0.7}, "In 5s": {"electrons_per_atom": 1.1, "centre_eV": -5.76, "lower_mark_eV": -9.3, "upper_mark_eV": -2.5}, "In 5p": {"electrons_per_atom": 2.0, "centre_eV": -3.8, "lower_mark_eV": -8.2, "upper_mark_eV": -1.0}}, "states_at_the_fermi_level_per_eV_per_atom": 0.23, "mean_states_per_eV_per_atom_in_ranges_from_the_fermi_level": {"−1.5 to 0 eV": 0.69, "−0.3 to 0 eV": 0.48, "0 to 0.3 eV": 0.31, "0 to 1.5 eV": 0.48}, "shares_at_the_fermi_level_percent": {"Co 3d": 51, "In 5p": 39, "In 5s": 8, "the rest": 2}, "states_at_the_fermi_level_per_eV_per_atom_of_its_element": {"Co 3d": 0.47, "In 5s": 0.024, "In 5p": 0.12}}, "ground_state": {"method": "r²SCAN", "program": "our DFT code", "energy_above_hull_meV_per_atom": 0, "magnetic_order": "none"}, "notes_on_the_results": {"notes": ["Within 1.5 eV of the Fermi level the density of states, per eV and atom and averaged over about 0.1 eV, is highest (2.26) at the lower end of that range. Within 1.5 eV of the Fermi level it is lowest (0.028) at −0.60 eV.", "The remaining notes are on the crystal's structure and ground state.", "Learned potentials relaxed some other structures of this formula and put them higher, and DFT didn't calculate them, so one may still be lower."]}, "run_times": {"this_property": ["Our DFT code, r²SCAN single point with density of states (16 atoms, 5×5×5 k-mesh, 10×10×10 k-mesh for the density of states): 49 s on 16 vCPUs (AMD EPYC)."]}}